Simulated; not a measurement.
{"formula": "In0.111Al0.889As", "space_group": "F-43m", "property": "random alloy", "of": {"alloy": "In1-xAlxAs", "x": 0.889}, "method": {"name": "r²SCAN+rVV10 on a special quasirandom cell of 90 atoms, at 0 K and without the entropy of mixing; the gap is HSE06's without spin–orbit coupling, self-consistent on one k-point, plus what a dense mesh adds in the end members, and with degenerate band edges averaged", "program": "The DFT code, and icet 4.0 for the arrangement", "known_error": "In our tests on 14 alloys of tetrahedral semiconductors, the gap (with spin–orbit coupling, where that was calculated) was on average 0.2 eV narrower than the measured one (mostly at low temperature); outside the nitrides the bowing was on average 0.1 eV off, and usually too small; and six alloys' interaction parameters lay on average 0.03 eV from those fitted to phase diagrams, usually above."}, "notes": ["The gap with spin–orbit coupling is HSE06's, less the 0.10 eV that the coupling takes from the end members' gaps in r²SCAN+rVV10, in proportion.", "The distances are means over each shared site's 4 nearest atoms.", "The formation energy is relative to fcc Al, fcc In and grey As.", "Our list of phases has no other structure of this formula, so none was compared."], "structure": {"cell": {"a": 5.708}, "sites": [[{"In": 0.111, "Al": 0.889}, "4a", 0, 0, 0], ["As", "4c", 0.25, 0.25, 0.25]], "relaxed_in": "r²SCAN+rVV10", "starting_structure": "one between the relaxed InAs and AlAs, both begun in the structure of InAs, which is a measured one from the Crystallography Open Database"}, "values": {"band_gap_eV": 2.08, "band_gap_with_spin_orbit_eV": 1.98, "gap_type": "indirect", "valence_top_at": "Γ", "conduction_bottom_at": "X", "least_direct_gap_eV": 2.6, "bowing_at_this_x_eV": 0.12, "end_members_gaps_in_this_structure_eV": {"InAs": 0.43, "AlAs": 2.08}, "mixing_energy_meV_per_atom": 4.1, "interaction_parameter_eV_per_shared_site": 0.082, "formation_energy_eV_per_atom": -0.576, "density_g_per_cm3": 3.99, "volume_Å3_per_atom": 23.24, "volume_above_vegards_law_percent": -0.2, "mean_nearest_neighbour_distances_Å": {"In–As": 2.6, "Al–As": 2.46}}, "ground_state": {"method": "r²SCAN+rVV10", "program": "dft", "energy_above_hull_meV_per_atom": 4}, "notes_on_the_results": {"notes": ["The bowing is of the gap from Γ to X, which is 2.14 eV in InAs and 2.08 in AlAs.", "The structure is the supercell's average, in InAs's symmetry, and the atoms lie up to 0.20 Å from its sites. A learned potential took the relaxation's first steps, and DFT finished it."]}, "run_times": {"this_property": ["The learned potential PET-MAD, first guess at the structure, which DFT may not use, 2 runs (2 atoms): 10 to 11 s each on 4 vCPUs.", "r²SCAN+rVV10 single point, 8 runs (2 atoms): from 2 s (6×6×6 k-mesh, light settings) to 12 s (6×6×6 k-mesh, spin-polarised) on 4 vCPUs, summing to 38 s.", "r²SCAN+rVV10 relaxation, 2 runs (2 atoms, 4 steps): 3 s (6×6×6 k-mesh) and 22 s (12×12×12 k-mesh) on 4 vCPUs.", "r²SCAN+rVV10 relaxation (90 atoms, 2×2×2 k-mesh, 4 steps): 16 min on 16 vCPUs (Intel Xeon).", "r²SCAN+rVV10 single point with band energies, 9 runs (2 atoms): from 1 s (6×6×6 k-mesh, bands at 12 k-points) to 5 s (7×7×7 k-mesh, bands at 8 k-points) on 4 vCPUs, summing to 22 s.", "r²SCAN+rVV10 single point with band energies (90 atoms, 1 k-point, bands at 8 k-points): 6.3 min on 16 vCPUs (AMD EPYC).", "The learned potential PET-MAD, relaxations of the shaken end members, with the choice of their supercell (90 atoms): 28 s on 4 vCPUs (Intel Xeon).", "HSE06 single point with band energies, 4 runs (2 atoms, bands at 3 k-points): from 7 s (45 k-points) to 27 s (7×7×7 k-mesh) on 16 vCPUs (AMD EPYC), summing to 64 s.", "icet and the learned potential PET-MAD, search for a special quasirandom structure, and its relaxation to start DFT from (90 atoms): 27 s on 4 vCPUs (Intel Xeon).", "r²SCAN+rVV10+SOC single point with band energies, 2 runs (2 atoms, 45 k-points, bands at 3 k-points): 5 to 7 s each on 4 vCPUs (AMD EPYC).", "HSE06 single point with unfolded bands (90 atoms, 1 k-point, bands at 3 k-points): 32 min on 16 vCPUs (Intel Xeon).", "Together these used 15 vCPU-hours.", "Its runs, timed or not, include those on its pure end members."]}}